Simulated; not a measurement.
{"formula": "Ni3RhPt12", "space_group": "P4/mmm", "property": "magnetocrystalline anisotropy and orbital moments", "method": {"name": "r²SCAN with spin–orbit coupling, in the projected form, by second variation, summed by tetrahedra, without the spins' canting", "program": "dft", "known_error": "On 20 ferromagnetic metals in our tests, given their measured structures and orders, it had the measured easy direction for 16 and the anisotropy constant within a factor of two for 10, but another order can reverse its sign. r²SCAN has no unique form for spins that can tilt. On 60 random magnets with small cells, in the DFT code but with smearing, older PAW data and coarser k-meshes, the spin–orbit part in its multicollinear form, which we trust less, differed from the projected form's by a median of 21%, and had the other sign for 6."}, "notes": ["With so heavy an element, second variation can be a third off a self-consistent result.", "The anisotropy is for 0 K, and includes the dipolar energy. We haven't tested the orbital moments against measurements.", "An element's sites are numbered as they come in the structure.", "The remaining notes are on the crystal's structure and ground state.", "The magnetic orders were compared without spin–orbit coupling, which is strong on Rh, and can change which is lowest.", "r²SCAN can give a metal moments that are too large, or that the real one lacks, and can choose the wrong order."], "values": {"anisotropy_constant_MJ_per_m3": -1.91, "anisotropy_energy_meV_per_magnetic_atom": -0.69, "easy_plane_at_right_angles_to": "c", "direction_is_clear_of_the_k_point_error": true, "field_that_turns_it_out_of_the_plane_T": 13, "spin_magnetisation_T": 0.38, "orbital_moments_μB": {"spins along c": {"Ni1": -0.019, "Ni2": 0.009, "Rh": 0.018, "Pt1": 0.075, "Pt2": 0.073, "Pt3": 0.095, "Pt4": 0.07, "Pt5": 0.076}, "spins along a": {"Ni1": -0.018, "Ni2": -0.019, "Rh": 0.022, "Pt1": 0.053, "Pt2": 0.078, "Pt3": 0.08, "Pt4": 0.076, "Pt5": 0.09}}}, "structure": {"cell": {"a": 3.867, "c": 15.478}, "sites": [["Ni", "1a", 0, 0, 0], ["Ni", "2g", 0, 0, 0.2478], ["Rh", "1b", 0, 0, 0.5], ["Pt", "1c", 0.5, 0.5, 0], ["Pt", "1d", 0.5, 0.5, 0.5], ["Pt", "2h", 0.5, 0.5, 0.2476], ["Pt", "4i", 0, 0.5, 0.1237], ["Pt", "4i", 0, 0.5, 0.3716]], "relaxed_in": "r²SCAN", "starting_structure": "a calculated one from the Alexandria database"}, "ground_state": {"method": "r²SCAN", "program": "dft", "energy_above_hull_meV_per_atom": 13, "magnetic_order": "ferromagnetic"}, "notes_on_the_results": {"notes": ["Spin–orbit coupling is added to the collinear state by second variation. In r²SCAN the spin moments within atomic spheres are Ni1 1.11, Ni2 1.04, Rh 0.96, Pt1 0.22, Pt2 0.34, Pt3 0.35, Pt4 0.27, Pt5 0.36 μB. The magnetic atoms are taken to be those of Ni1, Ni2 and Rh.", "The spins lie in the plane at right angles to c. Along c they cost 0.69 meV per magnetic atom more, so K = −1.91 MJ/m³, to within about 0.15 from the k-points and how they are summed.", "In meV per magnetic atom, the energy along a less that along c is made of −0.64 from spin–orbit coupling in second variation with smearing, −0.05 from removing the smearing and +0.00 from the dipolar fields between the atoms (without a sample's shape). Half the change in each element's spin–orbit energy is Ni +0.25, Rh +0.09, Pt −1.02. That splits what two elements cause together equally between them, and would add up to the first part if second order were exact.", "Orbital moments are means over a site's atoms, projected on orthogonalised (Löwdin) atomic orbitals, in second variation, and positive where parallel to the atom's spin.", "As a magnet it has no easy axis, and so no magnetic hardness.", "The dipolar part is summed over the spin density of the run without spin–orbit coupling. It leaves out each atom's field on itself, taking an atom to be all the points that lie nearest to it.", "In its projected form, r²SCAN sees the spin density only along the direction that is being tested, so a tilt of the spins away from that direction has no exchange field. Symmetry lets the spins cant when they lie along some of these directions. The projected form leaves out the energy of that canting, which can exceed the whole anisotropy, and reverse its sign.", "By the DFT code's own check, the state without spin–orbit coupling may be unstable. No lower one was sought, and it could have another anisotropy.", "The finest k-mesh has 5,400 points. The directions' energies are summed on it by tetrahedra, which have no smearing but converge more slowly with the k-mesh. The density, the spin and orbital moments and the elements' shares have a Gaussian smearing of 0.1 eV. The PAW data and the cutoff, of 627 eV, are the defaults of the DFT code."]}, "run_times": {"this_property": ["r²SCAN single point (16 atoms, 200 k-points, spin-polarised): 47 s on 8 vCPUs (Intel Xeon).", "NumPy and SciPy, dipolar sum over the spin density: 9 s on 8 vCPUs (Intel Xeon).", "r²SCAN single point with force-theorem magnetic anisotropy, continued from the converged state, 2 runs (16 atoms, 200 k-points, spin-polarised): 5.6 min (1,600-point k-mesh for the non-self-consistent bands) and 21 min (5,400-point k-mesh for the non-self-consistent bands) on 8 vCPUs (Intel Xeon).", "Together these used 3.7 vCPU-hours."]}}